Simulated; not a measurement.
{"formula": "Y2Se", "space_group": "P-3m1", "property": "Bader charges", "method": {"name": "r²SCAN+rVV10, with Bader's analysis of the density", "program": "our DFT code", "known_error": "In our tests on over 100 crystals, our DFT code's and VASP's mean charges of an element differed by 0.01 e in the median, and by about 0.3 e at most, in perchlorates, where our DFT code's match a calculation with all the electrons."}, "notes": ["A Bader charge is not an oxidation state: in a salt it's usually smaller, and in an alloy it also counts how the atoms share the space.", "Our own script averages the atoms' charges, and gives any maximum of the density on a bond between two like atoms of a non-metal or metalloid to those atoms.", "Electrons between the atoms, as in an electride, count as an atom's unless the density has a maximum there.", "The remaining notes are on the crystal's structure and ground state.", "r²SCAN+rVV10 can give a metal moments that are too large, or that the real one lacks, and can choose the wrong order."], "values": {"mean_charges_e": {"Y": 0.79, "Se": -1.59}, "mean_basin_volumes_Å3": {"Y": 26.4, "Se": 30.3}}, "structure": {"cell": {"a": 3.847, "c": 6.484}, "sites": [["Y", "2d", "1/3", "2/3", 0.2816], ["Se", "1a", 0, 0, 0]], "relaxed_in": "r²SCAN+rVV10", "starting_structure": "a calculated one from the Alexandria database"}, "ground_state": {"method": "r²SCAN+rVV10", "program": "our DFT code", "energy_above_hull_meV_per_atom": 0, "magnetic_order": "antiferromagnetic"}, "run_times": {"this_property": ["Our DFT code, r²SCAN+rVV10 single point with Bader charges (6 atoms, 1,445 k-points, spin-polarised): 28 s on 16 vCPUs (AMD EPYC)."]}}